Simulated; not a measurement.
{"formula": "Sr2PbSe3", "space_group": "Immm", "property": "refractive index and optical absorption", "method": {"name": "r²SCAN with spin–orbit coupling, by independent particles, with the shift that would give HSE06's gap without the coupling, and without excitons, local fields or phonons", "program": "dft", "known_error": "In our tests it missed 15 measured gaps of compounds of Tl, Pb or Bi by 0.4 eV on average, mostly too low, and eight refractive indices were 4% too high."}, "notes": ["Each transition is smeared by 0.1 eV, which limits how well an onset is placed.", "The remaining notes are on the crystal's structure and ground state.", "The gap in r²SCAN+rVV10 is typically 20 to 30% too narrow, by our tests.", "With spin–orbit coupling a gap in r²SCAN+rVV10 is usually too narrow, so it needn't be nearer the real one than the gap without."], "caution": "Some of these results are doubtful; see the notes after them.", "values": {"refractive_index_at_long_wavelengths": 2.72, "electronic_permittivity": 7.38, "refractive_index_at_589_nm": 3.61, "refractive_index_at_589_nm_by_polarisation": {"along a": 2.96, "along b": 4.7, "along c": 2.9}, "birefringence_at_long_wavelengths": 0.34, "birefringence_at_589_nm": 1.8, "abbe_number": null, "onset_of_direct_absorption_at_1_per_μm_eV": 2.09, "onset_above_band_gap_eV": 0.0, "onset_of_direct_absorption_at_10_per_μm_eV": 2.2, "direct_absorption_at_589_nm_per_μm": 2.1, "efficiency_of_an_ideal_solar_cell_0.5_μm_thick_by_direct_absorption_percent": 20.7}, "structure": {"cell": {"a": 4.393, "b": 6.203, "c": 13.21}, "sites": [["Sr", "4i", 0, 0, 0.3344], ["Pb", "2a", 0, 0, 0], ["Se", "2d", 0.5, 0, 0.5], ["Se", "4j", 0.5, 0, 0.1669]], "relaxed_in": "r²SCAN+rVV10", "starting_structure": "a calculated one from the Alexandria database"}, "ground_state": {"method": "r²SCAN+rVV10", "program": "dft", "energy_above_hull_meV_per_atom": 8, "magnetic_order": "none"}, "notes_on_the_results": {"notes": ["Every transition is moved up by 0.24 eV, which without the coupling would make the least direct gap 2.62 eV, as in HSE06. The coupling narrows r²SCAN's least direct gap by 0.53 eV, to 1.85 eV, which the shift makes 2.09 eV. It narrows r²SCAN's band gap by 0.47 eV, and the same change turns the 2.56 eV in HSE06 into 2.09 eV.", "The absorption at 589 nm is rough: near that height above the edge, a sum on this k-mesh without the coupling is up to 60% off the converged absorption. The absorption that is given below without the coupling is the converged one.", "Some polarisation reaches 1 per μm at 2.09 eV, and at 2.20 eV all of them do, a spread of 0.10 eV. By axis, it is first reached at 2.17 eV along a, 2.09 eV along b and 2.20 eV along c.", "Up to 9 eV, the mean ε₂, smoothed by 0.1 eV, has peaks of 8.2 at 2.4 eV and 11 at 4.9 eV.", "Light of 589 nm lies above the direct gap, so the index there is the real part of a complex one, which we haven't tested and which can change fast with the wavelength. The mean index doesn't rise from 656 nm to 486, where it is 3.18 and 2.17, so it has no Abbe number.", "Sunlight (AM1.5G) offers 12.6 mA/cm² above the band gap of 2.09 eV, of which a film 500 nm thick on a mirror, with no reflection at its front, absorbs 12.6. With only the radiative loss of a perfect absorber with that gap, a film's efficiency would be 20.7%.", "Without the coupling, by the same functional and shift, absorption would reach 1 per μm at 2.62 eV, which is 0.06 eV above its band gap of 2.56 eV; the spread between polarisations would be 0.81 eV; the index at 589 nm would be 2.97; a film's efficiency would be 10.1%."]}, "run_times": {"this_property": ["r²SCAN single point, 2 runs (6 atoms): 3 s (48 k-points) and 10 s (192 k-points) on 4 vCPUs.", "r²SCAN single point with band energies, 2 runs (6 atoms, 48 k-points): 3 s (bands at 18 k-points) and 15 s (bands at 78 k-points) on 4 vCPUs.", "HSE06 single point with band energies (6 atoms, 48 k-points, bands at 4 k-points): 11 s on 16 vCPUs (AMD EPYC).", "r²SCAN+SOC single point with band energies (6 atoms, 48 k-points, with a search for the band edges over many further k-points): 8 s on 16 vCPUs (AMD EPYC).", "r²SCAN+SOC single point with independent-particle optics (6 atoms, 72 k-points, 4,608-point k-mesh for the optics, 168 bands): 3.9 min on 16 vCPUs (AMD EPYC).", "r²SCAN single point with independent-particle optics (6 atoms, 72 k-points, 4,608-point k-mesh for the optics, 84 bands): 28 s on 16 vCPUs (AMD EPYC).", "r²SCAN single point with independent-particle optics (6 atoms, 120 k-points, 60-point k-mesh for the optics, 84 bands, k·p interpolation between the k-points): 1.8 min on 4 vCPUs (Intel Xeon).", "Together these used 85 vCPU-minutes."]}}